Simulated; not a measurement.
{"formula": "YTe", "space_group": "P6_3/mmc", "property": "magnetic ground state among collinear orders", "method": {"name": "r²SCAN+rVV10", "program": "dft", "known_error": "On metals with no moment on V to Ni or in an f shell in our tests, it told rightly whether a magnet has a net moment or is an antiferromagnet in 4 of 7, gave moments to 7 of 18 that have no magnetic order, and made weak magnets' moments several times too large. Its competing phases and elements may have used any of our builds. Put on one zero, their energies agreed within 0.13 meV per atom in nine of ten, but about one magnetic run in fifty ended in another state."}, "notes": ["The moments are spins alone, and a site's is that within a sphere whose radius is about 0.4 of its atom's shortest bond.", "The values with spin–orbit coupling rest on a further run, with no atom moved and the spins started along c. All the others leave it out."], "caution": "Some of these results are doubtful; see the notes after them.", "values": {"magnetic_order": "antiferromagnetic", "kind_of_order_is_decided_in_this_method": true, "net_moment_μB_per_formula_unit": 0.0, "site_moments_μB": {"Y": [0.24, -0.24]}, "with_spin_orbit": {"sizes_of_spin_moments_μB": {"Y": 0.24}}, "without_it_on_the_same_k_points": {"sizes_of_spin_moments_μB": {"Y": 0.24}}, "list_of_orders": [{"order": "the ground state's order (spins opposed in all of the Y–Y pairs at 4.55 Å and all at 6.18 Å)", "energy_meV_per_magnetic_atom": -24}, {"order": "no moments", "energy_meV_per_magnetic_atom": 0}]}, "structure": {"cell": {"a": 4.135, "c": 7.908}, "sites": [["Y", "2c", "1/3", "2/3", 0.25], ["Te", "2a", 0, 0, 0]], "relaxed_in": "r²SCAN+rVV10", "starting_structure": "a calculated one from the Alexandria database"}, "ground_state": {"method": "r²SCAN+rVV10", "program": "dft", "energy_above_hull_meV_per_atom": 62}, "notes_on_the_results": {"notes": ["By their coarse meshes of k-points, the list's energies can be several meV off.", "The crystal lies 62 meV per atom above another structure of this formula, one built by analogy with a form of ScTe, in space group P6_3/mmc too but with its atoms arranged differently.", "Another structure of this formula, a measured one (COD 9008769) in space group Fm-3m, lies 27 meV per atom below the crystal.", "Spins are parallel out to 4.14 Å, and opposed in all of the Y–Y pairs at 4.62 Å and in all at 6.20 Å. The spins form alternating (001) layers, 4.0 Å apart. The pairs that Te bridges at over 140° are Y–Te–Y at 6.20 Å (180°), all opposed. Only some starts reach its moments, and DFT often gives such a metal moments that the real one lacks, so this one's may not be real.", "This is the lowest state found from eight collinear starts. The list's distances and energies, per Y, are from rougher runs with fewer k-points, on the structure relaxed from parallel spins. With the two compared states relaxed and with the full k-points, this state lies 25 meV per Y below the state without moments."]}}